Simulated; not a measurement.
{"molecule": "LaCl3(thf)", "what": "How trichloro(tetrahydrofuran)lanthanum ionises, takes up an electron and breaks into ions, in the gas", "formula": "C4H8Cl3LaO", "ligands": {"thf": "tetrahydrofuran"}, "about": "Each species is calculated as one molecule in vacuum, in its lowest form found. Molecules are chosen to fill series, and some have never been made.", "series": ["The ions of MCl3(thf), in the gas", "The ions of LaCl3L (L neutral), in the gas", "Ions by the loss of Cl from MCl3(thf), in the gas", "Ions by the loss of Cl from LaCl3L (L neutral), in the gas", "Ions by the loss of thf from MCl3(thf), in the gas", "Ions by the loss of L from LaCl3L (L neutral), in the gas"], "method": {"program": "PySCF 2.15.1, with density fitting. Our own code converges most of its orbitals, by direct minimisation, moves the atoms, and does some of its sums in a faster order.", "structures": "Relaxed in ωB97X-D3(BJ) and def2-TZVP (def2-SVP on C and H past 12 atoms), with core potentials beyond Kr, and with diffuse s and p functions for an anion. Differences of its forces gave the harmonic vibrations. Hirshfeld's charges and spins rest on spherical, spin-restricted Hartree–Fock atoms in their ground configurations, with fractional fillings.", "search": "A neutral's shapes, conformers and spins were searched with the learned potential OrbMol-v2, and then with DFT. Each ion was relaxed in its likely spins, first in def2-SVP, from the neutral's structure, from forms that the potential proposed and, with up to 8 atoms, from stretched and bent ones. It's the lowest form that any start reached, even if its bonds changed. Other isomers weren't searched for, and may lie lower. For LaCl2(thf)⁻, a low form with other bonds that the search had passed over was then tried in ωB97M-V. Whatever its spin, such a further form is given only if, with the shared terms, it's over 0.05 eV below the first in ωB97M-V, and below it in another functional too.", "energies": "Differences of single points on those structures, with all electrons and scalar relativity (X2C), in x2c-TZVPPall with diffuse s, p and d functions (on H, x2c-TZVPall with a diffuse s). Each electronic state is the lowest found in ωB97X-D3(BJ), and the other methods start from it. Open shells are unrestricted, and so is a singlet where that was found to lower it. The main method is ωB97M-V, whose VV10 term is added after convergence, and B2GP-PLYP is a double hybrid. Each species has the spin that is lowest in ωB97M-V, unless all three other functionals put another lower. PBE0, and r²SCAN more so, tend to spread a hole or an extra electron too widely, which makes such ions too stable. An anion counts only if it holds its electron, in ωB97M-V and at its own structure, since the energy of one that doesn't depends on the basis.", "shared_terms": "Every method's value includes the same spin–orbit shift, from two-component X2C with Boettger's screening, in a split-valence basis, with 30% exact and 70% non-collinear Slater exchange, whose spin part is scaled where a transition metal's spin would otherwise change. In tests that scaling itself lowered a state by up to 0.14 eV (2% of an ionisation energy), and which states had it isn't recorded. The shift can also miss much of a degenerate level's lowering, which matters most in small radicals of heavy metals. Adiabatic values and thresholds are for 0 K, with the same unscaled zero-point energies. Vertical ones have none. An affinity is positive where the anion lies below the neutral.", "neutrals_whose_search_was_refined_in_PBE0-D3(BJ)_in_dft": ["LaCl3(thf)", "LaCl3", "THF"]}, "checks_against_measurements": ["On 24 measured vertical ionisation energies of transition metals' compounds (d⁰ and d¹⁰ halides and oxides, metallocenes and two carbonyls), ωB97M-V is off by a mean of 0.22 eV (2.3%), which passes the limit of 5% that was set beforehand, as do its trends. It had no case like this one, so this counts as unchecked.", "On 23 measured adiabatic ionisation energies of transition metals' compounds (small oxides, carbonyls, Cp compounds and three monofluorides), ωB97M-V is off by a mean of 0.22 eV (2.9%), which passes the limit of 5% that was set beforehand, as do its trends. It had no case like this one, so this counts as unchecked.", "On 36 measured adiabatic electron affinities of transition metals' compounds (mostly oxides and carbonyls, with only two halides), ωB97M-V is off by a mean of 0.20 eV (9.8%), which passes the limit of 12% that was set beforehand, as do its trends. It had no case like this one, so this counts as unchecked.", "On 14 measured vertical detachment energies (two thirds of them of metal halides' closed-shell anions), ωB97M-V is off by a mean of 0.13 eV (2.7%), but that is too few to judge. It gave no value for 1 more. Its mean signed error is -2.0%, and its largest is 0.22 eV. Its differences between related molecules are 17% off, and 5 of the 5 that are clearly not zero have the right sign. The other methods' mean errors are PBE0-D3(BJ) 11.1% on 14, r²SCAN-D4 15.0% on 14, B2GP-PLYP-D3(BJ) 5.4% on 14, CCSD(T) 1.2% on 14.", "On 16 measured thresholds of dissociative ionisation (of halomethanes, three hydrides and three carbonyls), ωB97M-V is off by a mean of 0.25 eV (2.1%), which passes the limit of 3% that was set beforehand, as do its trends. It had no case like this one, so this counts as unchecked.", "Vertical affinities and the other thresholds have no check of their own."], "check_of_the_search": "120 of these molecules, of up to 25 atoms, were drawn at random and calculated again from other starts, with twice the search. Of 63 main-group ones, 59 kept their ionisation energies and adiabatic affinity within 0.05 eV (about 0.5% of an ionisation energy), and in 1 a value changed by over 0.2 eV or only one search found the ion. Of 57 with a transition metal, 54 kept their ionisation energies and adiabatic affinity within 0.05 eV (about 0.5% of an ionisation energy), and in none a value changed by over 0.2 eV or only one search found the ion.", "check_in_a_second_code": "Psi4 1.11 repeated ωB97M-V's single points for 56 small molecules drawn at random, from its own first guess and with no search for the electronic state. Of 99 adiabatic ionisation energies and affinities, 88 agree within 0.02 eV (about 0.2% of an ionisation energy, or 1% of an affinity), and 9 differ by over 0.1 eV. In 8 of those Psi4's total energies are the higher, as they would be if it stopped in a higher state. The median difference is 0.3 meV. ", "doubts": ["Some of these results are doubtful; see the notes after them."], "ionisation": {"vertical_ionisation_energy": {"eV": {"ωB97M-V": 10.65, "PBE0-D3(BJ)": 10.01, "r²SCAN-D4": 9.61, "B2GP-PLYP-D3(BJ)": 10.63}, "agreement": "They agree on its sign, and span 1.04 eV (10% of ωB97M-V's).", "of_which_eV": {"spin–orbit": -0.02}}, "adiabatic_ionisation_energy": {"eV": {"ωB97M-V": 9.48, "PBE0-D3(BJ)": 9.27, "r²SCAN-D4": 9.23, "B2GP-PLYP-D3(BJ)": 9.46}, "agreement": "They agree on its sign, and span 0.25 eV (3% of ωB97M-V's).", "of_which_eV": {"zero-point": 0.0, "spin–orbit": 0.0}}, "the_ion's_relaxation_from_the_neutral's_structure_in_ωB97M-V_eV": -1.2, "the_orbital_that_is_emptied_in_ωB97M-V": {"percent_on": {"Cl 3p": 96}, "rms_radius_Å": 2.7, "without_that_electron_it_is_a": "doublet"}}, "attachment": {"adiabatic_electron_affinity": {"eV": {"ωB97M-V": 0.47, "PBE0-D3(BJ)": 0.57, "r²SCAN-D4": 0.63, "B2GP-PLYP-D3(BJ)": 0.53}, "agreement": "They agree on its sign, and span 0.16 eV (34% of ωB97M-V's).", "of_which_eV": {"zero-point": 0.01, "spin–orbit": 0.0}}, "anion's_vertical_detachment_energy": {"eV": {"ωB97M-V": 0.99, "PBE0-D3(BJ)": 1.14, "r²SCAN-D4": 1.16, "B2GP-PLYP-D3(BJ)": 1.1}, "agreement": "They agree on its sign, and span 0.17 eV (17% of ωB97M-V's).", "of_which_eV": {"spin–orbit": 0.0}}, "the_extra_electron's_orbital_in_the_relaxed_anion_in_ωB97M-V": {"percent_on": {"La 5d": 45, "La 6s": 35, "beyond the free atoms' filled and partly filled shells": 17}, "rms_radius_Å": 2.5, "without_that_electron_it_is_a": "singlet"}, "notes": ["At the neutral's structure, LaCl3(thf)⁻ isn't bound in these calculations, so no vertical affinity is given.", "With its dipole of 6.5 D in ωB97M-V, the neutral probably does hold an electron at its own structure, in a diffuse orbital, by up to a few tenths of an eV."]}, "breaking": {"a_threshold_is": "The least energy that an electron has to bring, for two parts at rest in their lowest forms. An ion can appear later than that, since no barrier or rate of breaking is calculated, and attachment happens only at the molecule's resonances, which aren't calculated either. A negative threshold means that the step gives out energy. To break a bond into neutrals or an ion pair, an electron usually has to excite the molecule first, which can take several eV more than the energy given. Only the breaks that are listed were calculated, and another, such as one within a ligand or the loss of H2 or HX, may need less.", "breaks": [{"parts": [{"species": "LaCl2(thf)", "name": "dichloro(tetrahydrofuran)lanthanum", "spins": {"LaCl2(thf)": "doublet", "LaCl2(thf)⁺": "singlet", "LaCl2(thf)⁻": "singlet"}, "in_ωB97M-V_eV": {"adiabatic ionisation energy": 4.81, "adiabatic electron affinity": 0.61}}, {"species": "Cl", "name": "chlorine atom", "spins": {"Cl": "doublet", "Cl⁺": "triplet", "Cl⁻": "singlet"}, "in_ωB97M-V_eV": {"adiabatic ionisation energy": 12.99, "adiabatic electron affinity": 3.59}}], "thresholds": [{"bond dissociation energy at 0 K": "LaCl3(thf) → LaCl2(thf) + Cl", "eV": {"ωB97M-V": 5.7, "PBE0-D3(BJ)": 5.53, "r²SCAN-D4": 5.54, "B2GP-PLYP-D3(BJ)": 5.65}, "agreement": "They agree on its sign, and span 0.17 eV (3% of ωB97M-V's).", "of_which_eV": {"zero-point": -0.03, "spin–orbit": -0.03}}, {"dissociative ionisation": "e⁻ + LaCl3(thf) → LaCl2(thf)⁺ + Cl + 2 e⁻", "eV": {"ωB97M-V": 10.51, "PBE0-D3(BJ)": 10.42, "r²SCAN-D4": 10.45, "B2GP-PLYP-D3(BJ)": 10.52}, "agreement": "They agree on its sign, and span 0.10 eV (1% of ωB97M-V's).", "of_which_eV": {"zero-point": -0.02, "spin–orbit": -0.03}, "dissociation_energy_of_LaCl3(thf)⁺_into_these_in_ωB97M-V_eV": 1.03}, {"dissociative ionisation": "e⁻ + LaCl3(thf) → LaCl2(thf) + Cl⁺ + 2 e⁻", "eV": {"ωB97M-V": 18.69, "PBE0-D3(BJ)": 18.51, "r²SCAN-D4": 18.57, "B2GP-PLYP-D3(BJ)": 18.53}, "agreement": "They agree on its sign, and span 0.18 eV (1% of ωB97M-V's).", "of_which_eV": {"zero-point": -0.03, "spin–orbit": 0.0}, "dissociation_energy_of_LaCl3(thf)⁺_into_these_in_ωB97M-V_eV": 9.21}, {"dissociative attachment": "e⁻ + LaCl3(thf) → LaCl2(thf)⁻ + Cl", "eV": {"ωB97M-V": 5.09, "PBE0-D3(BJ)": 5.0, "r²SCAN-D4": 4.95, "B2GP-PLYP-D3(BJ)": 5.03}, "agreement": "They agree on its sign, and span 0.14 eV (3% of ωB97M-V's).", "of_which_eV": {"zero-point": -0.04, "spin–orbit": -0.04}, "dissociation_energy_of_LaCl3(thf)⁻_into_these_in_ωB97M-V_eV": 5.56}, {"dissociative attachment": "e⁻ + LaCl3(thf) → LaCl2(thf) + Cl⁻", "eV": {"ωB97M-V": 2.12, "PBE0-D3(BJ)": 2.01, "r²SCAN-D4": 1.97, "B2GP-PLYP-D3(BJ)": 2.14}, "agreement": "They agree on its sign, and span 0.17 eV (8% of ωB97M-V's).", "of_which_eV": {"zero-point": -0.03, "spin–orbit": 0.01}, "dissociation_energy_of_LaCl3(thf)⁻_into_these_in_ωB97M-V_eV": 2.58}, {"ion pair": "e⁻ + LaCl3(thf) → LaCl2(thf)⁺ + Cl⁻ + e⁻", "eV": {"ωB97M-V": 6.92, "PBE0-D3(BJ)": 6.9, "r²SCAN-D4": 6.88, "B2GP-PLYP-D3(BJ)": 7.01}, "agreement": "They agree on its sign, and span 0.13 eV (2% of ωB97M-V's).", "of_which_eV": {"zero-point": -0.02, "spin–orbit": 0.01}}]}, {"parts": [{"species": "LaCl3", "name": "lanthanum trichloride", "spins": {"LaCl3": "singlet", "LaCl3⁺": "doublet", "LaCl3⁻": "doublet"}, "in_ωB97M-V_eV": {"adiabatic ionisation energy": 10.12, "adiabatic electron affinity": 1.35}}, {"species": "THF", "name": "tetrahydrofuran", "spins": {"THF": "singlet", "THF⁺": "doublet"}, "in_ωB97M-V_eV": {"adiabatic ionisation energy": 9.22}, "notes": ["No form of THF⁻ was found that holds its electron and lies less than 1 eV above THF, in ωB97X-D3(BJ) and without zero-point energy."]}], "thresholds": [{"bond dissociation energy at 0 K": "LaCl3(thf) → LaCl3 + THF", "eV": {"ωB97M-V": 1.38, "PBE0-D3(BJ)": 1.32, "r²SCAN-D4": 1.31, "B2GP-PLYP-D3(BJ)": 1.49}, "agreement": "They agree on its sign, and span 0.18 eV (13% of ωB97M-V's).", "of_which_eV": {"zero-point": -0.05, "spin–orbit": 0.01}}, {"dissociative ionisation": "e⁻ + LaCl3(thf) → LaCl3⁺ + THF + 2 e⁻", "eV": {"ωB97M-V": 11.5, "PBE0-D3(BJ)": 11.27, "r²SCAN-D4": 11.18, "B2GP-PLYP-D3(BJ)": 11.6}, "agreement": "They agree on its sign, and span 0.42 eV (4% of ωB97M-V's).", "of_which_eV": {"zero-point": -0.04, "spin–orbit": 0.0}, "dissociation_energy_of_LaCl3(thf)⁺_into_these_in_ωB97M-V_eV": 2.02}, {"dissociative ionisation": "e⁻ + LaCl3(thf) → LaCl3 + THF⁺ + 2 e⁻", "eV": {"ωB97M-V": 10.6, "PBE0-D3(BJ)": 10.38, "r²SCAN-D4": 10.23, "B2GP-PLYP-D3(BJ)": 10.82}, "agreement": "They agree on its sign, and span 0.59 eV (6% of ωB97M-V's).", "of_which_eV": {"zero-point": -0.14, "spin–orbit": 0.01}, "dissociation_energy_of_LaCl3(thf)⁺_into_these_in_ωB97M-V_eV": 1.12}, {"dissociative attachment": "e⁻ + LaCl3(thf) → LaCl3⁻ + THF", "eV": {"ωB97M-V": 0.02, "PBE0-D3(BJ)": -0.13, "r²SCAN-D4": -0.18, "B2GP-PLYP-D3(BJ)": 0.03}, "agreement": "They leave its sign open, as one is within 0.05 eV of zero, and span 0.21 eV.", "of_which_eV": {"zero-point": -0.06, "spin–orbit": 0.02}, "dissociation_energy_of_LaCl3(thf)⁻_into_these_in_ωB97M-V_eV": 0.49}, {"ion pair": "e⁻ + LaCl3(thf) → LaCl3⁻ + THF⁺ + e⁻", "eV": {"ωB97M-V": 9.24, "PBE0-D3(BJ)": 8.92, "r²SCAN-D4": 8.74, "B2GP-PLYP-D3(BJ)": 9.35}, "agreement": "They agree on its sign, and span 0.61 eV (7% of ωB97M-V's).", "of_which_eV": {"zero-point": -0.15, "spin–orbit": 0.02}}]}], "notes": ["In ωB97M-V the lowest dissociative ionisation here is e⁻ + LaCl3(thf) → LaCl2(thf)⁺ + Cl + 2 e⁻, at 10.51 eV. Another is lower in PBE0-D3(BJ) and r²SCAN-D4.", "In ωB97M-V the lowest dissociative attachment here is e⁻ + LaCl3(thf) → LaCl3⁻ + THF, at 0.02 eV. It's the lowest in the other methods too."]}, "structures": [{"species": "LaCl3(thf)", "spin": "singlet", "in_ωB97X-D3(BJ)": {"parts": [{"part": "La", "count": 1, "Hirshfeld_charge_e": 0.74}, {"part": "Cl", "count": 2, "distances_Å": {"La–Cl": 2.621}, "Hirshfeld_charge_e": -0.35}, {"part": "Cl", "count": 1, "distances_Å": {"La–Cl": 2.632}, "Hirshfeld_charge_e": -0.35}, {"part": "thf", "count": 1, "distances_Å": {"La–O": 2.457}, "Hirshfeld_charge_e": 0.32}], "angles_degrees": {"Cl–La–Cl": [117, 122], "Cl–La–O": [88, 100, 101]}, "zero_point_energy_eV": 3.328, "atoms_Å": "La 0.000 0.000 0.000; Cl -0.696 -2.511 0.283; Cl 2.183 0.781 1.246; Cl -1.723 1.855 -0.678; C 3.687 -0.199 -2.152; C 3.210 0.921 -3.083; C 1.788 1.177 -2.599; O 1.335 -0.102 -2.061; C 2.438 -1.055 -2.019; H 4.536 -0.768 -2.557; H 3.969 0.206 -1.168; H 3.203 0.579 -4.130; H 3.831 1.826 -3.022; H 1.083 1.476 -3.387; H 1.759 1.919 -1.783; H 2.374 -1.612 -1.070; H 2.306 -1.759 -2.855"}}, {"species": "LaCl3(thf)⁺", "spin": "doublet", "⟨S²⟩_in_ωB97M-V": 0.76, "starts_relaxed": {"by the learned potential": 20, "by DFT": 3}, "in_ωB97X-D3(BJ)": {"parts": [{"part": "La", "count": 1, "Hirshfeld_charge_e": 0.96, "Hirshfeld_spin": 0.01}, {"part": "Cl", "count": 1, "distances_Å": {"La–Cl": 2.54}, "Hirshfeld_charge_e": -0.26, "Hirshfeld_spin": 0.0}, {"part": "Cl", "count": 1, "distances_Å": {"La–Cl": 2.693}, "Hirshfeld_charge_e": -0.05, "Hirshfeld_spin": 0.48}, {"part": "Cl", "count": 1, "distances_Å": {"La–Cl": 2.727}, "Hirshfeld_charge_e": -0.05, "Hirshfeld_spin": 0.51}, {"part": "thf", "count": 1, "distances_Å": {"La–O": 2.414}, "Hirshfeld_charge_e": 0.39, "Hirshfeld_spin": 0.0}], "angles_degrees": {"Cl–La–Cl": [57, 113, 125], "Cl–La–O": [93, 108, 125]}, "zero_point_energy_eV": 3.332, "atoms_Å": "La 0.000 0.000 0.000; Cl 0.388 -2.070 1.419; Cl 0.556 2.300 1.286; Cl -1.889 1.909 0.476; C 4.200 0.009 -1.735; C 3.754 1.163 -2.638; C 2.364 1.502 -2.114; O 1.869 0.249 -1.508; C 2.918 -0.785 -1.575; H 5.003 -0.596 -2.178; H 4.550 0.379 -0.758; H 3.701 0.835 -3.688; H 4.425 2.032 -2.590; H 1.652 1.801 -2.895; H 2.381 2.259 -1.315; H 2.855 -1.385 -0.655; H 2.705 -1.421 -2.448"}}, {"species": "LaCl3(thf)⁻", "spin": "doublet", "⟨S²⟩_in_ωB97M-V": 0.75, "starts_relaxed": {"by the learned potential": 20, "by DFT": 3}, "in_ωB97X-D3(BJ)": {"parts": [{"part": "La", "count": 1, "Hirshfeld_charge_e": 0.2, "Hirshfeld_spin": 0.88}, {"part": "Cl", "count": 1, "distances_Å": {"La–Cl": 2.682}, "Hirshfeld_charge_e": -0.43, "Hirshfeld_spin": 0.01}, {"part": "Cl", "count": 1, "distances_Å": {"La–Cl": 2.714}, "Hirshfeld_charge_e": -0.4, "Hirshfeld_spin": 0.01}, {"part": "Cl", "count": 1, "distances_Å": {"La–Cl": 2.699}, "Hirshfeld_charge_e": -0.41, "Hirshfeld_spin": 0.01}, {"part": "thf", "count": 1, "distances_Å": {"La–O": 2.653}, "Hirshfeld_charge_e": 0.03, "Hirshfeld_spin": 0.08}], "angles_degrees": {"Cl–La–Cl": [105, 106, 121], "Cl–La–O": [76, 79, 173]}, "zero_point_energy_eV": 3.318, "atoms_Å": "La 0.000 0.000 0.000; Cl -1.607 -0.743 2.014; Cl 2.364 0.594 1.194; Cl -1.355 1.872 -1.394; C 4.013 0.626 -2.129; C 3.387 1.837 -2.827; C 1.971 1.829 -2.261; O 1.662 0.440 -2.021; C 2.854 -0.364 -2.119; H 4.899 0.228 -2.646; H 4.285 0.880 -1.093; H 3.368 1.688 -3.921; H 3.911 2.782 -2.619; H 1.201 2.236 -2.931; H 1.922 2.370 -1.300; H 2.878 -1.055 -1.264; H 2.795 -0.953 -3.051"}}], "notes_on_the_results": {"doubts": ["In r²SCAN-D4 and B2GP-PLYP-D3(BJ), LaCl3(thf)⁺ at the neutral's structure slid away from the electronic state that it started in."]}, "run_times": ["ωB97X-D3(BJ) relaxations of a neutral species, with its vibrations, and its single points in four functionals and with spin–orbit coupling, and its ions at that structure, its Hartree–Fock orbitals and its dipole in small fields, in PySCF (17 atoms): 1,485 s on 16 vCPUs (AMD EPYC).", "search over the ions' shapes, conformers and spins, with the learned potential OrbMol-v2, 4 runs (4 to 17 atoms): 17 to 87 s each on 4 vCPUs (AMD EPYC).", "ωB97X-D3(BJ) relaxations of a cation, with its vibrations, and its single points in four functionals and with spin–orbit coupling, in PySCF (17 atoms): 1,433 s on 16 vCPUs (AMD EPYC).", "ωB97X-D3(BJ) relaxations of an anion, with its vibrations, and its single points in four functionals and with spin–orbit coupling, in PySCF (17 atoms): 1,880 s on 16 vCPUs (AMD EPYC).", "search over shapes, conformers and spins, with the learned potential OrbMol-v2 (16 atoms): 67 s on 4 vCPUs (AMD EPYC).", "ωB97X-D3(BJ) relaxations of a neutral species, with its vibrations, and its single points in four functionals and with spin–orbit coupling, and its ions at that structure, its Hartree–Fock orbitals and its dipole in small fields, in PySCF (16 atoms): 3,165 s on 8 vCPUs (AMD EPYC).", "ωB97X-D3(BJ) relaxations of a cation, with its vibrations, and its single points in four functionals and with spin–orbit coupling, in PySCF (16 atoms): 993 s on 8 vCPUs (AMD EPYC).", "ωB97X-D3(BJ) relaxations of an anion, with its vibrations, and its single points in four functionals and with spin–orbit coupling, in PySCF, 2 runs (16 atoms): 1,103 to 4,061 s each on 8 vCPUs (AMD EPYC).", "ωB97X-D3(BJ) relaxations of a neutral species, with its vibrations, and its single points in four functionals and with spin–orbit coupling, and its ions at that structure, its Hartree–Fock orbitals and its dipole in small fields, in PySCF, 3 runs (1 to 13 atoms): 20 to 507 s each on 4 vCPUs (AMD EPYC, Intel Xeon).", "ωB97X-D3(BJ) relaxations of a cation, with its vibrations, and its single points in four functionals and with spin–orbit coupling, in PySCF, 3 runs (1 to 13 atoms): 14 to 584 s each on 4 vCPUs (AMD EPYC).", "ωB97X-D3(BJ) relaxations of an anion, with its vibrations, and its single points in four functionals and with spin–orbit coupling, in PySCF, 2 runs (1 to 4 atoms): 13 to 550 s each on 4 vCPUs (AMD EPYC).", "ωB97X-D3(BJ) relaxations of an anion, in PySCF (13 atoms): 40 s on 4 vCPUs (Intel Xeon)."]}